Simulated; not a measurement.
{"formula": "BN", "space_group": "P6_3/mmc", "property": "a dopant's or impurity's charge states, levels and formation energy", "of": {"defect": "Zr on B's site"}, "series": ["Guests on B's site in BN (P6_3/mmc)", "Zr on B's site in different crystals"], "results": {"r²SCAN+rVV10": {"method": {"name": "r²SCAN+rVV10 supercell at one k-point, searched from several starting structures in PBEsol, corrected for its size, and set against HSE06's band edges, with the energies of the states that are stable or nearly so from a larger supercell of 200 atoms", "program": "VASP 6.6.1 for the supercells and the alignment of the band edges, and our DFT code for the host's permittivities, gap in HSE06 and competing phases, with our own scripts for the search, the relaxations and the size correction", "known_error": "As it's run here, against 33 measured levels of 4d and 5d metals on a site (21 in Si or Ge), this method was 0.18 eV off on average, or 14% of the gap (35% at worst), and mostly too high, where guessing mid-gap is 26% off. Any that it didn't find in the gap (5) count as at its edge. That passed our mark. As it's run here, 16 levels of single donors were 0.12 eV from measured ones on average, or 39% of their mean depth. It gave no value for 4 more, which may be the harder ones. The tests of the method as it's run here weren't blind: the calculation, and our rules for which values count, were refined after results on those cases had been seen, though nothing was fitted to them. With earlier builds and no larger supercell, a blind test missed our pass mark on 20 donors, whose depths were 0.15 eV from measured ones on average (75% of the mean depth). Formation energies were checked only for 8 interstitial 3d metals in Si, and were 0.43 eV (16%) from measured ones on average, and mostly too low.", "formation_energies": "They are VASP's, all lowered by 0.06 eV, which is our DFT code's difference from it on single points at a charge of +1, each with its own elements. That is because VASP's PAW files here are lighter."}, "values": {"host_band_gap_in_HSE06_eV": 5.51, "stable_charges": [1, 0, -1], "transition_levels": [{"charges": "+1/0", "above_valence_band_eV": 3.67, "below_conduction_band_eV": 1.85}, {"charges": "0/-1", "above_valence_band_eV": 4.49, "below_conduction_band_eV": 1.02}], "formation_energy_with_fermi_level_at_valence_band_top_eV": {"+1": 2.03, "0": 5.69, "-1": 10.19, "-2": 15.87}, "formation_energy_with_fermi_level_in_mid_gap_eV": 4.78, "growth_for_these_energies": {"favours_the_defect": "most", "chemical_potentials_from_elements_at_0_K_eV": {"Zr": -1.94, "B": -0.66}, "in_equilibrium_with": ["solid ZrN from our own calculations"]}, "unpaired_electrons": {"+1": 0, "0": 1, "-1": 2}, "capture_of_a_carrier": {"charge_before": 0, "captures": "hole", "zero_phonon_line_eV": 3.67, "relaxation_energy_eV": 0.48, "mean_phonon_energy_meV": 111, "huang_rhys_factor": null, "classical_barrier_to_nonradiative_capture_eV": 5.31, "emission_peak_if_radiative_eV": 3.19, "emission_width_at_300_K_eV": 0.55}}, "bader_charges": {"method": "Bader's partition of r²SCAN+rVV10's density in our DFT code, on VASP's structures and spins, in units of e. They are usually much smaller than formal charges.", "by_the_cell's_charge": {"+1": {"guest": 2.3, "atom_that_it_replaces": 2.31, "nearest_neighbours": [{"element": "N", "count": 3, "mean_charge": -2.06, "in_the_perfect_crystal": -2.31}]}, "0": {"guest": 2.04, "atom_that_it_replaces": 2.31, "nearest_neighbours": [{"element": "N", "count": 4, "mean_charge": -2.18, "in_the_perfect_crystal": -2.31}]}, "−1": {"guest": 1.88, "atom_that_it_replaces": 2.31, "nearest_neighbours": [{"element": "N", "count": 4, "mean_charge": -2.21, "in_the_perfect_crystal": -2.31}]}}}, "second_code": {"method": "Our DFT code repeated the stable states in r²SCAN+rVV10 as single points on VASP's structures and spins, with its own PAW files and its own energies of the elements. It then searched each for a lower electronic state, with the spin free and the atoms held. The structures, the band edges, any change in a larger supercell and any hydrogen-like estimate are taken from the first calculation, so those aren't checked.", "levels_above_valence_band": {"(+1/0)": {"VASP_eV": 3.67, "dft_eV": 3.67, "difference_as_percent_of_the_gap": 0.0}, "(0/−1)": {"VASP_eV": 4.49, "dft_eV": 4.47, "difference_as_percent_of_the_gap": -0.4}}, "formation_energy_from_the_elements_in_mid_gap": {"VASP_eV": 3.57, "dft_eV": 3.51, "difference_as_percent": -1.6}, "search_by_charge": {"+1": "It found no state more than 0.05 eV lower.", "0": "It found no state more than 0.05 eV lower.", "−1": "It found no state more than 0.05 eV lower."}}, "g0w0": {"method": "Our DFT code ran G₀W₀ from r²SCAN, without spin–orbit coupling, on the host's own cell, with a k-mesh of 6×6×2, and on the defect's closed shells, with the supercell's 96 sites and one k-point. A closed shell's quasiparticle gives the level with the atoms held, and our own code corrects that for the cell's size, taking its charge as a point. VASP's energy of the relaxation that follows is added where an electron leaves, and subtracted where one arrives. A level that takes several electrons at once is the mean of its steps. These levels weren't converged in the cell's size or checked against measurements, and a d or f level can depend strongly on the functional from which G₀W₀ starts.", "host's_gap_eV": 6.34, "levels": {"(+1/0)": {"r²SCAN+rVV10's_level_as_percent_of_HSE06's_gap": 67, "G₀W₀'s_level_above_its_valence_band_eV": 4.06, "as_percent_of_its_gap": 64, "steps": [{"from_charge": 1, "to_charge": 0, "G₀W₀'s_level_with_the_atoms_held_eV": 4.6, "r²SCAN+rVV10's_relaxation_energy_eV": 0.56, "change_in_a_larger_supercell_eV": 0.02}]}}}}, "HSE06": {"method": {"name": "HSE06 supercell at one k-point, with the atoms relaxed from where r²SCAN+rVV10 left them after a search in PBEsol, and corrected for its size, with r²SCAN+rVV10's changes of energy in a larger supercell of 200 atoms", "program": "Our DFT code, after the semilocal runs in VASP 6.6.1, with our own scripts for the search, the relaxations and the size correction", "known_error": "As it's run here, against 33 measured levels of 4d and 5d metals on a site (21 in Si or Ge), this method was 0.12 eV off on average, or 10% of the gap (32% at worst), and mostly too high, where guessing mid-gap is 26% off. Any that it didn't find in the gap (6) count as at its edge. That passed our mark. As it's run here, 19 levels of single donors were 0.10 eV from measured ones on average, or 32% of their mean depth. It gave no value for 1 more, which may be the harder ones. The tests of the method as it's run here weren't blind: the calculation, and our rules for which values count, were refined after results on those cases had been seen, though nothing was fitted to them. With an earlier build of VASP, no larger supercell and the atoms held, a blind test missed our pass mark on 20 donors, whose depths were 0.13 eV from measured ones on average (59% of the mean depth)."}, "values": {"host_band_gap_eV": 5.51, "stable_charges": [1, 0, -1], "transition_levels": [{"charges": "+1/0", "above_valence_band_eV": 3.69, "below_conduction_band_eV": 1.83}, {"charges": "0/-1", "above_valence_band_eV": 4.55, "below_conduction_band_eV": 0.96}], "capture_of_a_carrier": {"charge_before": 0, "captures": "hole", "zero_phonon_line_eV": 3.69, "relaxation_energy_eV": 0.55, "mean_phonon_energy_meV": 110, "huang_rhys_factor": 5.0, "classical_barrier_to_nonradiative_capture_eV": 4.48, "emission_peak_if_radiative_eV": 3.14, "emission_width_at_300_K_eV": 0.59}}}, "DD-RSH-CAM": {"method": {"name": "DD-RSH-CAM supercell at one k-point, with the atoms relaxed from where r²SCAN+rVV10 left them after a search in PBEsol, and corrected for its size, with r²SCAN+rVV10's changes of energy in a larger supercell of 200 atoms", "program": "Our DFT code, after the semilocal runs in VASP 6.6.1, with our own scripts for the search, the relaxations and the size correction", "known_error": "As it's run here, against 31 measured levels of 4d and 5d metals on a site (21 in Si or Ge), this method was 0.17 eV off on average, or 13% of the gap (32% at worst), and mostly too high, where guessing mid-gap is 25% off. Any that it didn't find in the gap (6) count as at its edge. That passed our mark. It gave no value for 2 more. As it's run here, 20 levels of single donors were 0.15 eV from measured ones on average, or 50% of their mean depth, and mostly too deep. The tests of the method as it's run here weren't blind: the calculation, and our rules for which values count, were refined after results on those cases had been seen, though nothing was fitted to them. With an earlier build of VASP, no larger supercell and the atoms held, a blind test missed our pass mark on 17 donors, whose depths were 0.19 eV from measured ones on average (79% of the mean depth)."}, "values": {"host_band_gap_eV": 6.73, "stable_charges": [1, 0, -1, -2], "transition_levels": [{"charges": "+1/0", "above_valence_band_eV": 4.41, "below_conduction_band_eV": 2.32}, {"charges": "0/-1", "above_valence_band_eV": 5.3, "below_conduction_band_eV": 1.43}, {"charges": "-1/-2", "above_valence_band_eV": 6.4, "below_conduction_band_eV": 0.33}], "capture_of_a_carrier": {"charge_before": 0, "captures": "hole", "zero_phonon_line_eV": 4.41, "relaxation_energy_eV": 0.75, "mean_phonon_energy_meV": 110, "huang_rhys_factor": 6.8, "classical_barrier_to_nonradiative_capture_eV": 4.5, "emission_peak_if_radiative_eV": 3.67, "emission_width_at_300_K_eV": 0.68}}}}, "agreement": "The functionals r²SCAN+rVV10, HSE06 and DD-RSH-CAM agree that this defect can turn positive (a donor level) or negative (an acceptor level), but not on its charges: in r²SCAN+rVV10 and HSE06 it is stable at a charge of +1, 0 and −1; in DD-RSH-CAM at +1, 0, −1 and −2. A level counts here however deep it is, and needn't dope the crystal. Of the levels that can be compared, (0/−1) differs most: r²SCAN+rVV10, HSE06 and DD-RSH-CAM put it 81%, 83% and 79% of the way up their gaps, and differ by 4% of the gap. These results aren't independent: the hybrids start from r²SCAN+rVV10's structures and spins, or from each other's, and try no other charge, and r²SCAN+rVV10 takes HSE06's band edges.", "formation_energy_from_the_elements_in_mid_gap": {"about": "The guest comes from its element at 0 K, and any atom that it replaces returns to its own, so no compound limits their chemical potentials. The Fermi level is in the middle of HSE06's gap, and each method has its own lowest charge there. The elements have r²SCAN's structures and magnetic orders in each method, but for weak moments and moves worth under 0.05 eV, and any change that r²SCAN found in a larger supercell is added in each. Unless it's noted otherwise, the r²SCAN and rev-vdW-DF2 values are VASP's, shifted by our DFT code's difference from it on single points in r²SCAN. The HSE06 value comes from the same code and supercells as its levels, with no dispersion forces. The rev-vdW-DF2 value comes from single points in VASP on r²SCAN's structures and spins, at each charge within 0.5 eV of the lowest in r²SCAN. HSE06's and rev-vdW-DF2's formation energies haven't been checked against measurements. HSE06's value rests on elemental Zr, and a hybrid is poorly suited to a metal with partly filled d bands.", "r²SCAN+rVV10": {"program": "VASP, shifted towards our DFT code", "charge": 1, "energy_eV": 3.51}, "HSE06": {"program": "our DFT code", "charge": 1, "energy_eV": 3.77, "by_charge_with_fermi_level_at_valence_band_top_eV": {"+1": 1.01, "0": 4.7, "−1": 9.26}}, "rev-vdW-DF2": {"program": "VASP, shifted towards our DFT code", "charge": 1, "energy_eV": 3.73}, "agreement": {"on_the_sign": "they agree", "spread_eV": 0.26, "spread_as_percent_of_the_mean_size": 7}}, "explaining_quantities": {"about": "These are for the first supercell, and the charges that came out stable, except those whose energy is only an estimate. Each functional relaxes from the last one's structure, and stops once it's predicted to gain under 8 meV more (16 in r²SCAN, after its first step), so distances may be a few hundredths of an Å off its own minimum, or still the last one's. One k-point can split bonds that should be equal, by as much as 6% for a soft centre in a narrow gap, and so a splitting of that size doesn't show a real distortion. A guest's move off its site may be false too. Orbitals are Kohn–Sham ones at the supercell's one k-point, which misses the band edges, and count from that functional's own valence-band top with no correction for the cell's charge, so they aren't transition levels. The nearest atoms needn't all be bonded.", "host_band_edges_on_r²SCAN+rVV10's_structure_with_the_mean_potentials_aligned": {"r²SCAN+rVV10": {"valence_band_top_eV": 0.0, "conduction_band_bottom_eV": 4.76}, "HSE06": {"valence_band_top_eV": -0.55, "conduction_band_bottom_eV": 4.96}}, "host_static_permittivity_in_r²SCAN_principal_values": [3.2, 6.3, 6.3], "r²SCAN+rVV10": {"moments_and_shares": "within VASP's atomic spheres", "nearest_atoms_of_the_replaced_atom_Å": {"N": [1.44, 1.44, 1.44]}, "by_charge": {"+1": {"nearest_atoms_Å": {"N": [1.96, 1.96, 1.97, 2.42]}, "guest_off_its_site_Å": 1.07, "largest_move_of_a_host_atom_Å": 0.26, "the_cell's_moment_μB": 0, "highest_filled_orbital": {"eV": -0.1, "percent_on_the_guest": 1}, "lowest_empty_orbital": {"eV": 3.68, "percent_on_the_guest": 68}}, "0": {"nearest_atoms_Å": {"N": [2.0, 2.01, 2.02, 2.42]}, "guest_off_its_site_Å": 1.19, "largest_move_of_a_host_atom_Å": 0.33, "the_cell's_moment_μB": 1, "moment_on_the_guest_μB": 0.44, "highest_filled_orbital": {"eV": 3.24, "percent_on_the_guest": 59}, "lowest_empty_orbital": {"eV": 3.93, "percent_on_the_guest": 55}}, "-1": {"nearest_atoms_Å": {"N": [2.04, 2.04, 2.06, 2.39]}, "guest_off_its_site_Å": 1.24, "largest_move_of_a_host_atom_Å": 0.36, "the_cell's_moment_μB": 2, "moment_on_the_guest_μB": 0.69, "highest_filled_orbital": {"eV": 3.34, "percent_on_the_guest": 48}, "lowest_empty_orbital": {"eV": 4.57, "percent_on_the_guest": 44}}}}, "HSE06": {"moments_and_shares": "Hirshfeld's and Voronoi's, in our DFT code", "nearest_atoms_of_the_replaced_atom_Å": {"N": [1.44, 1.44, 1.44]}, "by_charge": {"+1": {"nearest_atoms_Å": {"N": [1.94, 1.95, 1.95, 2.38]}, "guest_off_its_site_Å": 1.07, "largest_move_of_a_host_atom_Å": 0.22, "the_cell's_moment_μB": 0, "highest_filled_orbital": {"eV": -0.11, "percent_on_the_guest": 1}, "lowest_empty_orbital": {"eV": 4.56, "percent_on_the_guest": 42}}, "0": {"nearest_atoms_Å": {"N": [1.99, 2.0, 2.02, 2.38]}, "guest_off_its_site_Å": 1.17, "largest_move_of_a_host_atom_Å": 0.28, "the_cell's_moment_μB": 1, "moment_on_the_guest_μB": 0.48, "highest_filled_orbital": {"eV": 3.47, "percent_on_the_guest": 40}, "lowest_empty_orbital": {"eV": 4.8, "percent_on_the_guest": 32}}, "-1": {"nearest_atoms_Å": {"N": [2.04, 2.04, 2.05, 2.34]}, "guest_off_its_site_Å": 1.23, "largest_move_of_a_host_atom_Å": 0.3, "the_cell's_moment_μB": 2, "moment_on_the_guest_μB": 0.81, "highest_filled_orbital": {"eV": 3.63, "percent_on_the_guest": 33}, "lowest_empty_orbital": {"eV": 5.33, "percent_on_the_guest": 22}}}}, "DD-RSH-CAM": {"moments_and_shares": "Hirshfeld's and Voronoi's, in our DFT code", "nearest_atoms_of_the_replaced_atom_Å": {"N": [1.44, 1.44, 1.44]}, "by_charge": {"+1": {"nearest_atoms_Å": {"N": [1.93, 1.93, 1.94, 2.37]}, "guest_off_its_site_Å": 1.04, "largest_move_of_a_host_atom_Å": 0.2, "the_cell's_moment_μB": 0, "highest_filled_orbital": {"eV": -0.12, "percent_on_the_guest": 1}, "lowest_empty_orbital": {"eV": 5.81, "percent_on_the_guest": 40}}, "0": {"nearest_atoms_Å": {"N": [1.98, 2.0, 2.02, 2.36]}, "guest_off_its_site_Å": 1.13, "largest_move_of_a_host_atom_Å": 0.24, "the_cell's_moment_μB": 1, "moment_on_the_guest_μB": 0.48, "highest_filled_orbital": {"eV": 3.53, "percent_on_the_guest": 39}, "lowest_empty_orbital": {"eV": 6.01, "percent_on_the_guest": 33}}, "-1": {"nearest_atoms_Å": {"N": [2.04, 2.04, 2.05, 2.34]}, "guest_off_its_site_Å": 1.21, "largest_move_of_a_host_atom_Å": 0.28, "the_cell's_moment_μB": 2, "moment_on_the_guest_μB": 0.84, "highest_filled_orbital": {"eV": 3.87, "percent_on_the_guest": 35}, "lowest_empty_orbital": {"eV": 6.59, "percent_on_the_guest": 21}}, "-2": {"nearest_atoms_Å": {"N": [2.05, 2.08, 2.12, 2.33], "B": [2.38, 2.55]}, "guest_off_its_site_Å": 1.19, "largest_move_of_a_host_atom_Å": 0.26, "the_cell's_moment_μB": 1, "moment_on_the_guest_μB": 0.43, "highest_filled_orbital": {"eV": 4.27, "percent_on_the_guest": 31}, "lowest_empty_orbital": {"eV": 6.76, "percent_on_the_guest": 20}}}}}, "structure": {"host": {"relaxed_in": "r²SCAN+rVV10", "relaxed_by": "our DFT code", "cell": {"a": 2.501, "c": 6.529}, "sites": [["B", "2c", "1/3", "2/3", 0.25], ["N", "2d", "1/3", "2/3", 0.75]], "starting_structure": "a measured one from the Crystallography Open Database"}, "defect_in_r²SCAN+rVV10": {"supercell_vectors_Å": [[3.751, -6.497, 6.529], [-7.502, 0.0, 6.529], [-5.001, -8.662, 0.0]], "the_16_nearest_atoms_from_the_guest_by_charge_Å": {"+1": [["N", 1.39, -0.78, -1.14], ["N", -1.38, -0.77, -1.17], ["N", 0.0, 1.61, -1.13], ["N", 0.01, 0.02, 2.42], ["B", -1.28, -2.18, -1.2], ["B", 1.3, -2.19, -1.18], ["B", 2.57, 0.01, -1.17], ["B", -2.56, 0.02, -1.19], ["B", 1.27, 2.24, -1.17], ["B", -1.27, 2.25, -1.17], ["B", -1.27, -0.71, 2.44], ["B", 1.29, -0.71, 2.44], ["B", 0.01, 1.5, 2.44], ["N", 0.01, -2.86, -1.13], ["N", 2.51, 1.46, -1.11], ["N", -2.5, 1.47, -1.12]], "0": [["N", -0.15, 1.65, 1.14], ["N", -1.5, -0.71, 1.14], ["N", 1.24, -0.73, 1.41], ["N", -0.13, 0.07, -2.41], ["B", -1.4, -0.66, -2.25], ["B", 1.14, -0.67, -2.4], ["B", -0.13, 1.53, -2.28], ["B", 2.42, 0.04, 1.37], ["B", 1.16, -2.13, 1.36], ["B", 1.11, 2.27, 1.28], ["B", -1.41, -2.11, 1.27], ["B", -2.68, 0.06, 1.2], ["B", -1.4, 2.28, 1.21], ["N", 2.37, 1.51, 1.28], ["N", -0.13, -2.82, 1.26], ["N", 2.36, 0.07, -2.24]], "-1": [["N", -0.04, 1.6, 1.26], ["N", -1.41, -0.76, 1.27], ["N", 1.33, -0.77, 1.38], ["N", -0.04, 0.02, -2.39], ["B", 1.22, -0.7, -2.16], ["B", -0.04, 1.47, -2.17], ["B", -1.29, -0.7, -2.18], ["B", 1.26, -2.16, 1.36], ["B", 2.5, -0.01, 1.37], ["B", -1.32, -2.16, 1.35], ["B", 1.21, 2.22, 1.35], ["B", -2.57, 0.0, 1.31], ["B", -1.29, 2.23, 1.31], ["N", -0.03, -2.87, 1.3], ["N", 2.47, 1.46, 1.32], ["N", -2.54, 1.47, 1.26]]}}}, "notes": {"on all the methods": ["Charges from +1 to −3 were calculated, in a supercell of 96 atoms whose images lie 9.9 Å apart. There, at one mean-value k-point, away from Γ, VASP relaxed 68 defect structures with PBEsol, and then, with r²SCAN+rVV10, the best at each charge that the defect held. A relaxation stops, often at its first step in the second functional, once it is predicted to gain under 4 meV more in the first or 8 meV in the second (16 after its first step), and that gain is counted. One that runs out of steps may have up to 50 meV left. The size correction (after Kumagai and Oba) uses a static permittivity of 3.2 to 6.3 by axis. Of the structures in PBEsol, 48 began from random distortions, at charges of +1, 0, −1 and −2. Where PBEsol left other forms near the best there, the lowest few were relaxed in r²SCAN+rVV10 too. Last, two in PBEsol began from the best structure of a nearby charge. That stage found no clearly lower state that is counted.", "Only the nearest neighbours are listed, so longer bonds may be left out.", "Every value leaves out spin–orbit coupling, which in r²SCAN+rVV10 hardly changes the host's gap.", "The host was relaxed with its symmetry kept. On a coarser k-mesh that both codes took, VASP's gap with the supercell's PAW files differs from our DFT code's in HSE06 by −0.008 eV (−0.1%), and in DD-RSH-CAM by −0.008 eV (−0.1%).", "DD-RSH-CAM's share of exact exchange comes from the electronic permittivity in r²SCAN, and wasn't made self-consistent. Fitted to the screening in the random-phase approximation on r²SCAN's bands, its inverse range is 1.42 Å⁻¹.", "The search can still miss a lower structure. In 91 settled defects of a random sample, twelve further random starting structures at each charge that they held lowered the least energy at some Fermi level by over 0.1 eV in 11, in r²SCAN's first supercell. The median of those falls was 0.4 eV (17% of the gap), and the largest 1.9 eV. Counting unstable charges too, 27 of 424 states fell by over 0.1 eV. This record's values include no such further random structures.", "To scale any error here, 0.1 eV is 1.8% of this crystal's gap in HSE06. The tests and other runs of ours that the methods' notes cite mostly used earlier builds of the programs."], "on r²SCAN+rVV10": ["Aligned by the mean electrostatic potential, HSE06's valence-band top lies 0.55 eV below r²SCAN+rVV10's, and its conduction-band bottom 0.21 eV above r²SCAN+rVV10's, whose gap is 4.76 eV with the supercell's settings. Unless it is said below, a deep level stays put while those edges move, so its depth changes by that edge's shift.", "With r²SCAN+rVV10, VASP also relaxed the states that are stable or nearly so in a larger supercell, of 200 atoms whose images lie 12.5 Å apart, and corrected them likewise. That changed their energies by −0.03 eV at +1, −0.02 eV at 0, −0.03 eV at −1 and −0.12 eV at −2. The results include those changes, while the structures and the relaxation that follows a capture are the first cell's. Any other charge takes the change of the nearest one that was repeated. Counting from the valence-band top, the first cell alone gave (+1/0) at 3.65 eV; (0/−1) at 4.51 eV.", "At a charge of +1, it has 3 N at 1.96 Å, where B had 3 N at 1.44 Å, and lies 1.1 Å off the site. At a charge of 0, with one unpaired electron and 62% of the atoms' spin on one Zr, it has 4 N at 2.00 to 2.42 Å, where B had 3 N at 1.44 Å, and lies 1.2 Å off the site. At a charge of −1, with two unpaired electrons and 52% of the atoms' spin on one Zr, it has 4 N at 2.04 to 2.39 Å, where B had 3 N at 1.44 Å, and lies 1.2 Å off the site.", "At a charge of 0 the defect can capture a hole from the valence-band top, which frees 3.67 eV. The atoms then move, by 2.0 amu^½ Å in mass-weighted distance, and give 0.48 eV to phonons, so the emission peaks at 3.19 eV. Of that relaxation, 0.12 eV is the correction for the cell's size, mostly for the ions' polarisation beyond it. The motion and its forces are only those within the cell. By the forces that set off that motion, the phonons' mean energy is 111 meV. That makes the band 0.54 eV wide at half its height in the cold, and 0.55 eV at 300 K. The two states' parabolas cross 5.3 eV up, which is the classical barrier to capture without light. Any error in HSE06's gap passes into these energies. Stiff modes rule the phonons' mean energy, and far softer ones the atoms' motion, so that Huang–Rhys factor can't be trusted. This isn't the light of a transition within Zr's own d or f shells, which wasn't calculated. In our tests of an earlier version of this method in GaN, emission peaks were 0.15 to 0.9 eV too low, or 4 to 26% of its gap.", "Each layer's mean position in its plane was held, since in a supercell one defect can make whole layers slide, as it couldn't in a large crystal. Where Zr has a partly filled d or f shell, its levels are less sure, since r²SCAN misplaces such a shell.", "With the Fermi level at the valence-band top, the formation energy is 22.34 eV at a charge of −3. By these runs that charge is never stable, and in a larger cell the defect may not keep it.", "N₂ is taken as no richer than at 1000 K and 1 bar, and all else is at 0 K.", "The supercell's shape and volume were held, and the strain around this Zr reaches its images, so the formation energies may be too high or too low.", "HSE06 often makes so wide a gap too narrow, by a few tenths of an eV or, in the widest, by over 2 eV, so levels may lie further from one edge or both than is given, and one just inside the true gap may be missed. The edges' error also passes into the formation energies of charged states, and of those with a shallow or localised carrier.", "The chemical potentials rest on energies at 0 K in r²SCAN+rVV10, by our DFT code, of the elements, the host and any competing phases, each relaxed within its symmetry and searched for lower magnetic states in small cells. Those phases were picked from lists of known and predicted crystals by earlier calculations and learned potentials' estimates, so one may have been missed. Unmeasured cells that seem to be only the host with a little of the guest weren't counted.", "The formation energy depends only on the difference between the two chemical potentials, and other pairs may give the same."], "on HSE06": ["Our DFT code then relaxed the perfect cell and five of the defect's structures in HSE06, on the same lattice but without dispersion forces. The perfect cell's atoms hardly moved. The valence-band top is the perfect cell's highest level, moved by HSE06's step from its k-point to the true top, and the gap of 5.5 eV is HSE06's by our DFT code.", "At each structure's end our DFT code searched for a lower electronic state, with the net spin free. The atoms were held in that search, so it can miss a state that is lower only once they have moved. For the states that count it found none more than 0.03 eV lower.", "With r²SCAN+rVV10, VASP also relaxed the states that are stable or nearly so in a larger supercell, of 200 atoms whose images lie 12.5 Å apart, and corrected them likewise. That changed their energies by −0.03 eV at +1, −0.02 eV at 0, −0.03 eV at −1 and −0.12 eV at −2. HSE06 wasn't run in that cell, and its energies at those charges are given the same changes. Any other charge takes the change of the nearest one that was repeated.", "As the Fermi level rises through the gap, the defect's charge goes from +1 to 0, then −1. (+1/0) lies 3.69 eV above the valence-band top and 1.83 eV below the conduction-band bottom. (0/−1) lies 4.55 eV above the valence-band top and 0.96 eV below the conduction-band bottom.", "Counting from the valence-band top, the study from r²SCAN+rVV10's energies, in the same gap, has (+1/0) at 3.67 eV; (0/−1) at 4.49 eV.", "At a charge of +1, it has 3 N at 1.95 Å, where B had 3 N at 1.44 Å, and lies 1.1 Å off the site. At a charge of 0, with one unpaired electron and 48% of the atoms' spin on one Zr, it has 4 N at 1.99 to 2.38 Å, where B had 3 N at 1.44 Å, and lies 1.2 Å off the site. At a charge of −1, with two unpaired electrons and 40% of the atoms' spin on one Zr, it has 4 N at 2.04 to 2.34 Å, where B had 3 N at 1.44 Å, and lies 1.2 Å off the site.", "The defect's own relaxation in HSE06 gained 0.03 eV at +1, 0.03 eV at 0, 0.03 eV at −1, 0.06 eV at −2 and 0.04 eV at −3.", "At a charge of 0 the defect can capture a hole from the valence-band top, which frees 3.69 eV. The atoms then move, by 1.8 amu^½ Å in mass-weighted distance, and give 0.55 eV to phonons, so the emission peaks at 3.14 eV. Of that relaxation, 0.12 eV is the correction for the cell's size, mostly for the ions' polarisation beyond it. The motion and its forces are only those within the cell. By the forces that set off that motion, the phonons' mean energy is 110 meV, and so the Huang–Rhys factor is 5.0. That makes the band 0.58 eV wide at half its height in the cold, and 0.59 eV at 300 K. The two states' parabolas cross 4.5 eV up, which is the classical barrier to capture without light. Any error in HSE06's gap passes into these energies. Stiff modes rule the phonons' mean energy, so the Huang–Rhys factor is a lower bound. This isn't the light of a transition within Zr's own d or f shells, which wasn't calculated. This hybrid's light, as it's calculated here, wasn't checked against measurement.", "Each layer's mean position in its plane was held, since in a supercell one defect can make whole layers slide, as it couldn't in a large crystal. Where Zr has a partly filled d or f shell, its levels are less sure, since its starting structures and spins come from semilocal functionals, and a hybrid too can misplace such a shell.", "HSE06 often makes so wide a gap too narrow, by a few tenths of an eV or, in the widest, by over 2 eV, so levels may lie further from one edge or both than is given, and one just inside the true gap may be missed."], "on DD-RSH-CAM": ["Our DFT code then relaxed the perfect cell and six of the defect's structures in DD-RSH-CAM, on the same lattice but without dispersion forces. The perfect cell's atoms hardly moved. The valence-band top is the perfect cell's highest level, moved by DD-RSH-CAM's step from its k-point to the true top, and the gap of 6.7 eV is DD-RSH-CAM's by our DFT code. DD-RSH-CAM's share of exact exchange falls from 100% at short range to 26% at long range, which is the inverse of the crystal's electronic permittivity, and is half way between at 0.3 Å.", "At each structure's end our DFT code searched for a lower electronic state, with the net spin free. The atoms were held in that search, so it can miss a state that is lower only once they have moved. For the states that count it found none more than 0.03 eV lower.", "With r²SCAN+rVV10, VASP also relaxed the states that are stable or nearly so in a larger supercell, of 200 atoms whose images lie 12.5 Å apart, and corrected them likewise. That changed their energies by −0.03 eV at +1, −0.02 eV at 0, −0.03 eV at −1 and −0.12 eV at −2. DD-RSH-CAM wasn't run in that cell, and its energies at those charges are given the same changes. Any other charge takes the change of the nearest one that was repeated.", "As the Fermi level rises through the gap, the defect's charge goes from +1 to 0, then −1, then −2. (+1/0) lies 4.41 eV above the valence-band top and 2.32 eV below the conduction-band bottom. (0/−1) lies 5.30 eV above the valence-band top and 1.43 eV below the conduction-band bottom. (−1/−2) lies 6.40 eV above the valence-band top and 0.33 eV below the conduction-band bottom.", "Counting from the valence-band top, the study from r²SCAN+rVV10's energies, in HSE06's gap of 5.5 eV, has (+1/0) at 3.67 eV; (0/−1) at 4.49 eV. That puts (+1/0) 1.85 eV and (0/−1) 1.02 eV below HSE06's conduction-band bottom.", "At a charge of +1, it has 3 N at 1.94 Å, where B had 3 N at 1.44 Å, and lies 1.0 Å off the site. At a charge of 0, with one unpaired electron and 48% of the atoms' spin on one Zr, it has 4 N at 1.98 to 2.36 Å, where B had 3 N at 1.44 Å, and lies 1.1 Å off the site. At a charge of −1, with two unpaired electrons and 42% of the atoms' spin on one Zr, it has 4 N at 2.04 to 2.34 Å, where B had 3 N at 1.44 Å, and lies 1.2 Å off the site. At a charge of −2, with one unpaired electron and 37% of the atoms' spin on one Zr, it has 4 N at 2.05 to 2.33 Å and 1 B at 2.38 Å, where B had 3 N at 1.44 Å, and lies 1.2 Å off the site.", "At a charge of −3 it can rearrange, but the best such structure that was found misses being stable by 0.78 eV where it comes nearest: it has 4 N at 2.01 to 2.24 Å, where B had 3 N at 1.44 Å, and lies 0.7 Å off the site, and 2 N atoms have moved 0.9 Å off their sites.", "The defect's own relaxation in DD-RSH-CAM gained 0.06 eV at +1, 0.08 eV at 0, 0.06 eV at −1, 0.09 eV at −2 and 0.08 eV at −3.", "At a charge of 0 the defect can capture a hole from the valence-band top, which frees 4.41 eV. The atoms then move, by 1.3 amu^½ Å in mass-weighted distance, and give 0.75 eV to phonons, so the emission peaks at 3.67 eV. Of that relaxation, 0.13 eV is the correction for the cell's size, mostly for the ions' polarisation beyond it. The motion and its forces are only those within the cell. By the forces that set off that motion, the phonons' mean energy is 110 meV, and so the Huang–Rhys factor is 6.8. That makes the band 0.67 eV wide at half its height in the cold, and 0.68 eV at 300 K. The two states' parabolas cross 4.5 eV up, which is the classical barrier to capture without light. Any error in DD-RSH-CAM's gap passes into these energies. Stiff modes rule the phonons' mean energy, so the Huang–Rhys factor is a lower bound. This isn't the light of a transition within Zr's own d or f shells, which wasn't calculated. This hybrid's light, as it's calculated here, wasn't checked against measurement.", "Each layer's mean position in its plane was held, since in a supercell one defect can make whole layers slide, as it couldn't in a large crystal. Where Zr has a partly filled d or f shell, its levels are less sure, since its starting structures and spins come from semilocal functionals, and a hybrid too can misplace such a shell."]}, "run_times": ["HSE06 single point, with a search for lower states, in our DFT code, 2 runs (96 atoms): 57 to 127 s each on 8 vCPUs (AMD EPYC).", "HSE06 relaxation, with a search for lower states, in our DFT code, 2 runs (96 atoms): 59 to 419 s each on 8 vCPUs (AMD EPYC, Intel Xeon).", "HSE06 band edges of the host in our DFT code (4 atoms): 4 s on 16 vCPUs (AMD EPYC).", "HSE06 relaxation, with a search for lower states, in our DFT code, 5 runs (96 atoms): 14 to 27 s each on one H200.", "DD-RSH-CAM single point, with a search for lower states, in our DFT code, 2 runs (96 atoms): 83 to 214 s each on 8 vCPUs (AMD EPYC).", "DD-RSH-CAM relaxation, with a search for lower states, in our DFT code, 2 runs (96 atoms): 92 to 313 s each on 8 vCPUs (AMD EPYC).", "DD-RSH-CAM band edges of the host in our DFT code (4 atoms): 5 s on 16 vCPUs (AMD EPYC).", "DD-RSH-CAM relaxation, with a search for lower states, in our DFT code, 6 runs (96 atoms): 22 to 39 s each on one H200.", "HSE06 single point of a reference in our DFT code, 2 runs (2 to 12 atoms): 19 to 71 s each on 8 vCPUs (AMD EPYC, Intel Xeon).", "r²SCAN+rVV10 single point, with a search for lower states, in our DFT code, 4 runs (96 atoms): 36 to 61 s each on 8 vCPUs (AMD EPYC).", "r²SCAN+rVV10 single point of a reference in our DFT code, 2 runs (2 to 12 atoms): 6 to 7 s each on 8 vCPUs (AMD EPYC).", "G₀W₀ of the host in our DFT code (4 atoms): 4 s on 32 vCPUs (AMD EPYC).", "G₀W₀ of a doped supercell in our DFT code (96 atoms): 34 s on 16 vCPUs (AMD EPYC)."]}